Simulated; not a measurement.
{"formula": "RuBr2Cl", "space_group": "Amm2", "property": "magnetic ordering temperature, exchange couplings and magnons", "method": {"name": "r²SCAN linear response, with a classical Monte Carlo", "program": "The DFT code and UppASD 6.0.2"}, "notes": ["These values belong to the calculated collinear order, which may well not be the real one, and another order would have others.", "The spins are turned slightly, with all the electrons free to relax, and the energy is mapped on E = −Σ J e·e over pairs of unit vectors, so a positive J favours parallel spins.", "The model leaves out anisotropy, which can hold a collinear order against a small gain.", "The Curie–Weiss temperature is much rougher than an ordering temperature, and can have the wrong sign where couplings compete.", "A coupling's neighbours are the number of such pairs that an atom of its first site has, on average.", "The remaining notes are on the crystal's structure and ground state.", "Without a U, r²SCAN+rVV10 can turn an insulating oxide or halide with moments into a metal.", "r²SCAN+rVV10 can give a metal moments that are too large, or that the real one lacks, and can choose the wrong order."], "caution": "Some of these results are doubtful; see the notes after them.", "structure": {"cell": {"a": 5.745, "b": 10.904, "c": 6.371}, "sites": [["Ru", "4c", 0.2525, 0, 0], ["Br", "2a", 0, 0, 0.3189], ["Br", "2b", 0.5, 0, 0.6785], ["Br", "4d", 0, 0.161, 0.8452], ["Cl", "4e", 0.5, 0.1507, 0.1478]], "relaxed_in": "r²SCAN+rVV10", "starting_structure": "a calculated one from the Open Quantum Materials Database"}, "values": {"curie_temperature_K": null, "mean_field_temperature_K": null, "curie_weiss_temperature_K": 23, "model_keeps_the_order": false, "magnon_bandwidth_meV": null, "mean_spins_with_what_they_induce_μB": {"Ru": 0.32}, "chief_couplings": [{"pair": "Ru–Ru", "distance_Å": 2.84, "neighbours": 1, "J_meV": 0.32}, {"pair": "Ru–Ru", "distance_Å": 2.9, "neighbours": 1, "J_meV": 0.49}, {"pair": "Ru–Ru", "distance_Å": 5.75, "neighbours": 2, "J_meV": -1.49}, {"pair": "Ru–Ru", "distance_Å": 6.31, "neighbours": 4, "J_meV": 0.42}, {"pair": "Ru–Ru", "distance_Å": 8.58, "neighbours": 1, "J_meV": 3.37}, {"pair": "Ru–Ru", "distance_Å": 8.58, "neighbours": 4, "J_meV": 0.03}, {"pair": "Ru–Ru", "distance_Å": 8.65, "neighbours": 1, "J_meV": 3.0}, {"pair": "Ru–Ru", "distance_Å": 11.49, "neighbours": 2, "J_meV": -2.09}, {"pair": "Ru–Ru", "distance_Å": 17.24, "neighbours": 2, "J_meV": 0.96}]}, "ground_state": {"method": "r²SCAN+rVV10", "program": "dft", "energy_above_hull_meV_per_atom": 7, "magnetic_order": "ferromagnetic"}, "notes_on_the_results": {"notes": ["No d or f shell in it has a moment of over 0.25 μB, so the model takes the atoms with the largest moments for its spins. Such moments needn't act as rigid spins, so its temperatures may be far off.", "An oxide or a halide without a gap is often a false metal, whose couplings can be far from the real crystal's.", "In this calculation it is a metal.", "All of one atom's couplings add up to: Ru +5.97 meV. The model fades them out between 12 and 24 Å, and each sum is of the faded ones, though the chief couplings are given whole. Couplings that aren't listed change these sums markedly.", "Cooled in UppASD, the model ends in a spiral or canted state, 2.8 meV per spin below this order. That gain is 48.4% of the cooled state's energy. In that state the Ru–Ru pairs at 5.75 Å that are parallel in this order have a mean cosine of −0.31, and the Ru–Ru pairs at 11.49 Å that are parallel in this order have a mean cosine of −0.81.", "In a classical Monte Carlo (UppASD) the cooled state orders at 15 K, against 42 K in mean field. Since that state isn't the collinear order that was calculated, neither of its temperatures is given as a value. Couplings from small turns may not hold so far from the calculated order, so they suggest only that turning some spins would lower it. In two directions or three the order has next to no stiffness against a slow twist, since its couplings are weak there, or cancel. The Monte Carlo's figure then rests on what little holds the order together, and on the shape of the sample that was simulated, so it isn't given as a value. Whether and where the real crystal orders would also depend on quantum fluctuations and on the anisotropy, which is left out.", "The response is on a k-mesh of 512 points, with a smearing of 0.1 eV.", "A metal's distant couplings converge slowly. In our test on 142 metals of up to 16 atoms, by the force theorem, a k-mesh 1.5 times as fine, with the couplings faded out by 36 Å, changed the mean-field temperature by a median 1%. It changed those stiffnesses and magnon speeds that we would give as values by a median 3%, and one in ten by over 14%, and it reversed the order's stability against small turns in 9 of the metals."]}, "run_times": {"this_property": ["r²SCAN single point (8 atoms, 96 k-points, spin-polarised, light settings): 16 s on 4 vCPUs (Intel Xeon).", "r²SCAN single point with exchange couplings (8 atoms, 512 k-points, spin-polarised): 9.6 min on 8 vCPUs (Intel Xeon).", "UppASD, classical Heisenberg Monte Carlo temperature scan with the model's ground state (2 spins and 606 couplings per cell, supercells of some thousands of spins): 9.1 min on 2 vCPUs (Intel Xeon).", "Together these used 96 vCPU-minutes."]}}